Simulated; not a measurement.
{"formula": "Tl2Te3", "space_group": "C2/c", "property": "surface energy and band edges", "of": {"face": "(1 0 -1)", "termination": "Te, with Tl at 0.41 Å beneath it as cut"}, "method": {"name": "r²SCAN+rVV10 on a slab, with HSE06 for the band edges that are marked so", "program": "dft", "known_error": "In our tests on ten faces, ionisation energies were on average 0.4 eV off in HSE06 and 0.8 in r²SCAN, and up to 1.1 and 1.7 too low (MgO), and seven faces' affinities 0.3 and 0.4 eV off on average, and up to 0.9 and 1.2; the surface energy is untested."}, "notes": ["The cut breaks 9.1 Tl–Te (3.40 to 3.63 Å) bonds per nm², besides 9.1 Tl–Te (4.00 Å) and 2.3 Tl–Tl (3.77 Å) contacts, for the two new faces together.", "The slab is bare and stoichiometric. A learned potential (PET-OMat) chose its cut and starting positions, from which r²SCAN+rVV10 relaxed it, with its middle held. A reconstruction may have been missed.", "The remaining notes are on the crystal's structure and ground state.", "Without spin–orbit coupling, a narrow gap in r²SCAN+rVV10 of a compound of Sb, Te, Hg or Tl can be too wide as well as too narrow.", "With spin–orbit coupling a gap in r²SCAN+rVV10 is usually too narrow, so it needn't be nearer the real one than the gap without."], "caution": "The crystal's structure or ground state is in some doubt; see the notes after the results.", "values": {"surface_energy_J_per_m2": 0.3, "ionisation_energy_eV": 4.75, "electron_affinity_eV": 4.05, "ionisation_energy_hse06_eV": 4.85, "electron_affinity_hse06_eV": 3.94, "gap_at_face_eV": 0.7, "tensile_surface_stress_averaged_over_directions_N_per_m": 0.1, "outer_atoms_move_out_from_slab_middle_A": {"Te": -0.09}}, "structure": {"cell": {"a": 13.274, "b": 6.563, "c": 7.997, "beta": 106.7}, "sites": [["Tl", "8f", 0.107, 0.1559, 0.4493], ["Te", "4e", 0, 0.6389, 0.25], ["Te", "8f", 0.1822, 0.3557, 0.0786]], "relaxed_in": "r²SCAN+rVV10", "starting_structure": "a calculated one from the Materials Project", "slab": {"atoms": 50, "thickness_A": 19.0, "surface_cell": {"a": 6.56, "b": 13.38, "gamma": 90.0}}}, "ground_state": {"method": "r²SCAN+rVV10", "program": "dft", "energy_above_hull_meV_per_atom": 0, "magnetic_order": "none"}, "notes_on_the_results": {"notes": ["The values leave out spin–orbit coupling, which takes the crystal's gap from 0.70 to 0.50 eV, and can move both band edges.", "The remaining notes are on the crystal's structure and ground state.", "Only estimates put some other structures of this formula higher, so one may still be lower. They rest partly on a stored DFT result in the DFT code's r²SCAN, shifted by a fit to the scale of the DFT code's r²SCAN+rVV10, and partly on a structure that a learned potential relaxed, and DFT didn't."]}, "run_times": {"this_property": ["The learned potential PET-OMat, first guess at the structure, which DFT may not use (10 atoms): 9 s on 4 vCPUs (AMD EPYC).", "The learned potential PET-OMat, screening and relaxations of candidate slabs, 3 runs (at most 128 atoms): from 73 s (1 face) to 4.8 min (15 faces) on 16 vCPUs, summing to 7.4 min.", "r²SCAN+rVV10 relaxation in a fixed cell, 12 runs (cell with vacuum): from 28 s (20 atoms, 12 k-points, 6 steps) to 2.1 min (60 atoms, 6 k-points, 7 steps) on 16 vCPUs (AMD EPYC), summing to 14 min.", "r²SCAN+rVV10 single point, 25 runs: from 10 s (20 atoms, 9 k-points, cell with vacuum) to 80 s (60 atoms, 12 k-points, cell with vacuum) on 16 vCPUs (AMD EPYC), summing to 13 min.", "r²SCAN+rVV10 single point (10 atoms, 100 k-points): 25 s on 4 vCPUs (AMD EPYC).", "r²SCAN+rVV10 single point with band energies, 6 runs (cell with vacuum): from 62 s (30 atoms, 20 k-points, bands at 20 k-points) to 2.6 min (60 atoms, 12 k-points, bands at 17 k-points) on 16 vCPUs (AMD EPYC), summing to 9.5 min.", "r²SCAN+rVV10 single point with band energies, 2 runs (10 atoms, bands at 1 k-point): 13 s (48 k-points) and 22 s (75 k-points) on 4 vCPUs (AMD EPYC).", "HSE06 single point with band energies (10 atoms, 48 k-points, bands at 8 k-points): 29 s on 16 vCPUs (AMD EPYC).", "HSE06 single point, 6 runs (cell with vacuum): from 63 s (20 atoms, 9 k-points) to 3.6 min (40 atoms, 6 k-points) on 16 vCPUs (AMD EPYC), summing to 14 min.", "Together these used 16 vCPU-hours.", "These runs were for 6 cuts of its faces together."]}}